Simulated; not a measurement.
{"formula": "Ti4NbFe", "space_group": "C2/m", "property": "Bader charges", "method": {"name": "r²SCAN, with Bader's analysis of the density", "program": "our DFT code", "known_error": "In our tests on over 100 crystals, our DFT code's and VASP's mean charges of an element differed by 0.01 e in the median, and by about 0.3 e at most, in perchlorates, where our DFT code's match a calculation with all the electrons."}, "notes": ["Sites are numbered by element in the order of the structure's list, and are given only where an element's atoms differ by 0.05 e or more.", "A Bader charge is not an oxidation state: in a salt it's usually smaller, and in an alloy it also counts how the atoms share the space.", "Our own script averages the atoms' charges, and gives any maximum of the density on a bond between two like atoms of a non-metal or metalloid to those atoms.", "Electrons between the atoms, as in an electride, count as an atom's unless the density has a maximum there.", "The remaining notes are on the crystal's structure and ground state.", "r²SCAN puts the magnetic metals Cr, Fe and Co too low in energy beside many of their compounds, so one that has been made can seem unstable, most of all where that element is among its competing phases.", "r²SCAN can give a metal moments that are too large, or that the real one lacks, and can choose the wrong order."], "structure": {"cell": {"a": 9.405, "b": 4.426, "c": 5.544, "beta": 124.47}, "sites": [["Ti", "4i", 0.3044, 0, 0.6645], ["Ti", "4i", 0.3487, 0, 0.1945], ["Nb", "2a", 0, 0, 0], ["Fe", "2c", 0, 0, 0.5]], "relaxed_in": "r²SCAN", "starting_structure": "a calculated one from the Alexandria database"}, "values": {"mean_charges_e": {"Ti": 0.71, "Nb": -0.85, "Fe": -1.98}, "charges_of_unlike_sites_e": {"Ti1": 0.58, "Ti2": 0.84}, "mean_basin_volumes_Å3": {"Ti": 12.8, "Nb": 22.6, "Fe": 21.2}}, "ground_state": {"method": "r²SCAN", "program": "our DFT code", "energy_above_hull_meV_per_atom": 81, "magnetic_order": "ferrimagnetic"}, "run_times": {"this_property": ["Our DFT code, r²SCAN single point with Bader charges (6 atoms, 972 k-points, spin-polarised): 58 s on 16 vCPUs (AMD EPYC)."]}}